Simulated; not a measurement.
{"formula": "Sc3IrPd2Sn3", "space_group": "P-62m", "property": "Mössbauer parameters", "of": {"nucleus": "193Ir"}, "method": {"name": "r²SCAN", "program": "dft", "known_error": "These runs use's own PAW data, which differ from the ground state's."}, "notes": ["Spin–orbit coupling is left out, which can move the gradients at and beside Ir and Sn. In our tests it moved some heavy elements' by next to nothing, and Bi's in Bi₂Se₃ by over half."], "structure": {"cell": {"a": 7.48, "c": 3.589}, "sites": [["Sc", "3f", 0.3876, 0, 0], ["Ir", "1a", 0, 0, 0], ["Pd", "2d", "1/3", "2/3", 0.5], ["Sn", "3g", 0.7269, 0, 0.5]], "relaxed_in": "r²SCAN", "starting_structure": "a calculated one from the Open Quantum Materials Database"}, "values": {"sites": {"Ir": {"isomer_shift_mm_per_s": 0.2, "quadrupole_splitting_mm_per_s": 4.08, "Vzz_1e21_V_per_m2": 26.5, "asymmetry": 0, "Vzz_axis": "along c"}}}, "ground_state": {"method": "r²SCAN", "program": "dft", "energy_above_hull_meV_per_atom": 0, "magnetic_order": "none"}, "notes_on_the_results": {"notes": ["The parameters are for atoms at rest. Velocities are for the γ ray of 73 keV. The splitting has the sign of eQVzz, for the ground level's tabulated quadrupole moment Q of +751 mb (Stone, IAEA, INDC(NDS)-0833, 2021).", "By Löwdin's projections in the DFT code, Ir's d orbitals hold 8.19 electrons, and dxy + dx²−y² − (dxz + dyz)/2 − dz² is +0.04, with z along the axis of Vzz. These counts move charge from anions to cations, so they compare only between sites with like neighbours, and to about 0.03 electron. A positive imbalance makes Vzz more positive, but uneven p orbitals, which aren't counted, often outweigh it.", "The isomer shift is against Ir metal, from the density at the nucleus by a straight line that is fitted to the measured shifts of 7 sites. So few sites make the known error itself unsure, and five of them are complex ions, which we calculated in salts of our own choice."]}, "run_times": {"this_property": ["r²SCAN single point with electric field gradients (9 atoms, 2,783 k-points): 53 s on 4 vCPUs (AMD EPYC).", "r²SCAN single point with electric field gradients on a coarser k-mesh as a check (9 atoms, 1,458 k-points): 1.8 min on 4 vCPUs (Intel Xeon).", "r²SCAN single point (9 atoms, 686 k-points): 37 s on 4 vCPUs (AMD EPYC).", "Together these used 13 vCPU-minutes."]}}